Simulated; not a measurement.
{"series": "Core levels after a step on hydroxylated α-Al₂O₃(0001), with 15.3 bridging OH per nm²: first AlL₃ binds at O–H and loses L as HL; and in this step H₂O₂ puts one oxygen into the grafted atom's bond to L", "what_changes": "the ligand L", "about": "These values are gathered from the members' own records, and the series may have further members that aren't given here. A pair of members is compared in the methods that have both. The methods disagree on it if two put it in opposite orders, each by more than any stated margin, and it's otherwise too close to tell if one is within that margin. Signs are counted likewise. A percentage is null where the mean size is within the margin. Agreement between methods doesn't show that they're right.", "quantities": [{"quantity": "Al 2p3/2 binding energy from the clean face's vacuum level, in eV", "methods_and_checks": ["Plane-wave PAW DFT in VASP 6.6.1, as the difference of total energies with and without a core hole, corrected on a surface for the hole's periodic images. Each functional takes the same structure, which r²SCAN+rVV10 in our DFT code relaxed, mostly from a learned potential's proposal. Each element's binding energies are tied to one measured line, so the functionals' agreement on their size shows little, and it's their changes between members that test them. The runs have a frozen core, and on our test molecules r²SCAN's 2p shifts of Al, Si, P and S were on average 6 to 7% larger than all-electron PySCF's, by up to 0.6 eV, and some metals' were off by as large a share or more. A small shift whose initial- and final-state parts nearly cancel can be off by a larger one. A member with unlike atoms of an element gives the sort that its note names. Unless the quantity names an element, that atom can be of another element from one member to the next, as the one that binds comes first. Outside metals each face has its own zero, its vacuum level, so a change of binding energy between faces includes that of their potentials, and spectra wouldn't show it as it stands. Members can differ in their site and coverage, and their own records have the known errors."], "members": [{"member": "Et", "note": "2p3/2 of Al in C4H10AlO, bonded to O and C, and to 2 O of the surface; its sort is unchecked against measurements", "r²SCAN": 77.4, "HSE06": 77.33, "PBEsol": 77.27}, {"member": "Me", "note": "2p3/2 of Al in C2H6AlO, bonded to O and C, and to 2 O of the surface; its sort is unchecked against measurements", "r²SCAN": 77.5, "HSE06": 77.43, "PBEsol": 77.37}], "agreement": {"margin": 0.1, "all methods": {"on_each_member's_sign": {"agree": 2, "disagree": 0}, "on_each_pair's_order": {"agree": 0, "disagree": 0, "too_close_to_tell": 1}}, "HSE06 against r²SCAN": {"on_each_member's_sign": {"agree": 2, "disagree": 0}, "on_each_pair's_order": {"agree": 0, "disagree": 0, "too_close_to_tell": 1}, "mean_difference": -0.07, "mean_absolute_difference_as_percent_of_the_mean_size": 0.1, "mean_absolute_difference_in_changes_between_members_as_percent_of_their_mean_size": null}, "PBEsol against r²SCAN": {"on_each_member's_sign": {"agree": 2, "disagree": 0}, "on_each_pair's_order": {"agree": 0, "disagree": 0, "too_close_to_tell": 1}, "mean_difference": -0.13, "mean_absolute_difference_as_percent_of_the_mean_size": 0.2, "mean_absolute_difference_in_changes_between_members_as_percent_of_their_mean_size": null}}}, {"quantity": "O 1s binding energy from the clean face's vacuum level, in eV", "methods_and_checks": ["Plane-wave PAW DFT in VASP 6.6.1, as the difference of total energies with and without a core hole, corrected on a surface for the hole's periodic images. Each functional takes the same structure, which r²SCAN+rVV10 in our DFT code relaxed, mostly from a learned potential's proposal. Each element's binding energies are tied to one measured line, so the functionals' agreement on their size shows little, and it's their changes between members that test them. The runs have a frozen core, and on our test molecules r²SCAN's 2p shifts of Al, Si, P and S were on average 6 to 7% larger than all-electron PySCF's, by up to 0.6 eV, and some metals' were off by as large a share or more. A small shift whose initial- and final-state parts nearly cancel can be off by a larger one. A member with unlike atoms of an element gives the sort that its note names. Unless the quantity names an element, that atom can be of another element from one member to the next, as the one that binds comes first. Outside metals each face has its own zero, its vacuum level, so a change of binding energy between faces includes that of their potentials, and spectra wouldn't show it as it stands. Members can differ in their site and coverage, and their own records have the known errors."], "members": [{"member": "Et", "note": "1s of O in C4H10AlO, bonded to C and Al; its sort is unchecked against measurements", "r²SCAN": 535.22, "HSE06": 535.16, "PBEsol": 535.35}, {"member": "Me", "note": "1s of O in C2H6AlO, bonded to C and Al; its sort is unchecked against measurements", "r²SCAN": 535.45, "HSE06": 535.39, "PBEsol": 535.57}], "agreement": {"margin": 0.1, "all methods": {"on_each_member's_sign": {"agree": 2, "disagree": 0}, "on_each_pair's_order": {"agree": 1, "disagree": 0}}, "HSE06 against r²SCAN": {"on_each_member's_sign": {"agree": 2, "disagree": 0}, "on_each_pair's_order": {"agree": 1, "disagree": 0}, "mean_difference": -0.06, "mean_absolute_difference_as_percent_of_the_mean_size": 0.0, "mean_absolute_difference_in_changes_between_members_as_percent_of_their_mean_size": 0.0}, "PBEsol against r²SCAN": {"on_each_member's_sign": {"agree": 2, "disagree": 0}, "on_each_pair's_order": {"agree": 1, "disagree": 0}, "mean_difference": 0.125, "mean_absolute_difference_as_percent_of_the_mean_size": 0.0, "mean_absolute_difference_in_changes_between_members_as_percent_of_their_mean_size": 4.3}}}, {"quantity": "C 1s binding energy from the clean face's vacuum level, in eV", "methods_and_checks": ["Plane-wave PAW DFT in VASP 6.6.1, as the difference of total energies with and without a core hole, corrected on a surface for the hole's periodic images. Each functional takes the same structure, which r²SCAN+rVV10 in our DFT code relaxed, mostly from a learned potential's proposal. Each element's binding energies are tied to one measured line, so the functionals' agreement on their size shows little, and it's their changes between members that test them. The runs have a frozen core, and on our test molecules r²SCAN's 2p shifts of Al, Si, P and S were on average 6 to 7% larger than all-electron PySCF's, by up to 0.6 eV, and some metals' were off by as large a share or more. A small shift whose initial- and final-state parts nearly cancel can be off by a larger one. A member with unlike atoms of an element gives the sort that its note names. Unless the quantity names an element, that atom can be of another element from one member to the next, as the one that binds comes first. Outside metals each face has its own zero, its vacuum level, so a change of binding energy between faces includes that of their potentials, and spectra wouldn't show it as it stands. Members can differ in their site and coverage, and their own records have the known errors."], "members": [{"member": "Et", "note": "1s of C in C4H10AlO, bonded to 2 H, C and Al; its sort is unchecked against measurements", "r²SCAN": 287.7, "HSE06": 287.74, "PBEsol": 287.84}, {"member": "Me", "note": "1s of C in C2H6AlO, bonded to 3 H and Al; its sort is unchecked against measurements", "r²SCAN": 287.77, "HSE06": 287.8, "PBEsol": 287.87}], "agreement": {"margin": 0.1, "all methods": {"on_each_member's_sign": {"agree": 2, "disagree": 0}, "on_each_pair's_order": {"agree": 0, "disagree": 0, "too_close_to_tell": 1}}, "HSE06 against r²SCAN": {"on_each_member's_sign": {"agree": 2, "disagree": 0}, "on_each_pair's_order": {"agree": 0, "disagree": 0, "too_close_to_tell": 1}, "mean_difference": 0.035, "mean_absolute_difference_as_percent_of_the_mean_size": 0.0, "mean_absolute_difference_in_changes_between_members_as_percent_of_their_mean_size": null}, "PBEsol against r²SCAN": {"on_each_member's_sign": {"agree": 2, "disagree": 0}, "on_each_pair's_order": {"agree": 0, "disagree": 0, "too_close_to_tell": 1}, "mean_difference": 0.12, "mean_absolute_difference_as_percent_of_the_mean_size": 0.0, "mean_absolute_difference_in_changes_between_members_as_percent_of_their_mean_size": null}}}, {"quantity": "shift from the substrate's own line, of a surface atom that the species has changed, in eV", "methods_and_checks": ["Plane-wave PAW DFT in VASP 6.6.1, as the difference of total energies with and without a core hole, corrected on a surface for the hole's periodic images. Each functional takes the same structure, which r²SCAN+rVV10 in our DFT code relaxed, mostly from a learned potential's proposal. Each element's binding energies are tied to one measured line, so the functionals' agreement on their size shows little, and it's their changes between members that test them. The runs have a frozen core, and on our test molecules r²SCAN's 2p shifts of Al, Si, P and S were on average 6 to 7% larger than all-electron PySCF's, by up to 0.6 eV, and some metals' were off by as large a share or more. A small shift whose initial- and final-state parts nearly cancel can be off by a larger one. A member with unlike atoms of an element gives the sort that its note names. Unless the quantity names an element, that atom can be of another element from one member to the next, as the one that binds comes first. Outside metals each face has its own zero, its vacuum level, so a change of binding energy between faces includes that of their potentials, and spectra wouldn't show it as it stands. Members can differ in their site and coverage, and their own records have the known errors."], "members": [{"member": "Et", "note": "1s of surface O bonded to 2 Al, and to Al of the species; its sort is unchecked against measurements", "r²SCAN": -0.19, "HSE06": -0.19, "PBEsol": -0.2}, {"member": "Me", "note": "1s of surface O bonded to 2 Al, and to Al of the species; its sort is unchecked against measurements", "r²SCAN": -0.12, "HSE06": -0.11, "PBEsol": -0.13}], "agreement": {"margin": 0.1, "all methods": {"on_each_member's_sign": {"agree": 2, "disagree": 0}, "on_each_pair's_order": {"agree": 0, "disagree": 0, "too_close_to_tell": 1}}, "HSE06 against r²SCAN": {"on_each_member's_sign": {"agree": 2, "disagree": 0}, "on_each_pair's_order": {"agree": 0, "disagree": 0, "too_close_to_tell": 1}, "mean_difference": 0.005, "mean_absolute_difference_as_percent_of_the_mean_size": 3.2, "mean_absolute_difference_in_changes_between_members_as_percent_of_their_mean_size": null}, "PBEsol against r²SCAN": {"on_each_member's_sign": {"agree": 2, "disagree": 0}, "on_each_pair's_order": {"agree": 0, "disagree": 0, "too_close_to_tell": 1}, "mean_difference": -0.01, "mean_absolute_difference_as_percent_of_the_mean_size": 6.5, "mean_absolute_difference_in_changes_between_members_as_percent_of_their_mean_size": null}}}]}